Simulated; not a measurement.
{"material": "Os(0001) on C(110) (diamond structure)", "family": "metal films on covalent crystals", "design": {"metal": "Os(0001)", "substrate": "diamond(110)"}, "interface": "Os(0001) on C(110) (diamond structure)", "metal_structure": "hcp", "model": "A clean film on a clean face, at 0 K. It is strained to a common cell with at least six of its atoms to a layer, and never to a smaller one or a multiple of that, even where the two lattices match, so it usually meets the face at many different sites. The work of adhesion is the work to part them, or twice the metal's surface energy if that is less. The contact angle follows from it by the Young–Dupré equation.", "method": "r²SCAN+rVV10 with PAW at 450 eV, in the DFT code. The learned potential PET-MAD searched for the face's reconstruction and the film's placing, and DFT relaxed the lowest that it found, with the ceramic's lower half held and the film's outer layers rigid. There is no dipole correction. Each material's crystal and surface energy, and an insulator's band edges, were calculated once beforehand, and aren't among this design's timed runs.", "check_against_measurements": {"summary": "This method failed its check. The work of adhesion was compared with published wetting, mostly read at second hand. Nearly all is of liquid drops, whose works were divided by 0.78, the median ratio of the liquids' measured tensions to the calculated surface energies. On 27 pairs, changes were 0.65 J/m² off, where 0.45 was allowed and predicting none gives 0.61, and the values were 0.7 J/m² too high on average, perhaps because the measured faces were oxidised. Changes of metal on one crystal were 0.44 off, against 0.70, and changes of crystal 0.92, against 0.36. The angle was not scored, and the height and the barrier are unchecked. Only six of the listed crystals were compared, and no film of Sb, Bi or a compound.", "properties": {}}, "work_of_adhesion_J_per_m2": 5.16, "work_to_part_J_per_m2": 5.16, "work_to_part_before_sides_relax_J_per_m2": 6.35, "work_to_part_by_PET_MAD_J_per_m2": 4.21, "given_back_as_sides_relax_J_per_m2": {"film": 0.26, "ceramic": 0.93}, "contact_angle_degrees": 65, "metal_surface_energy_J_per_m2": 3.64, "ceramic_surface_energy_mean_of_both_faces_J_per_m2": 5.98, "first_layer_above_highest_ceramic_atom_angstrom": 1.93, "first_layer_to_nearest_ceramic_atom": {"Os–C": {"least_angstrom": 2.06, "mean_angstrom": 2.15, "film_atoms": 8, "film_atoms_near_the_least": 8, "near_means_within_angstrom": 0.35}}, "in_the_top_angstrom_of_a_cell_of_the_bare_face": "4 C", "area_angstrom2": 53.7, "film_principal_strains": [0.064, -0.0226], "angle_as_laid_between_film_shortest_in_plane_bond_and_face_shortest_repeat_degrees": 0.0, "k_mesh": [5, 3, 1], "electron_barrier_with_HSE06_edges_eV": 4.09, "ceramic_HSE06_gap_on_its_mesh_eV": 5.34, "barrier_range_over_the_middle_atoms_eV": 0.16, "barrier_definition": "The bulk's HSE06 conduction edge, lined up on the electrostatic potential at the slab's middle atoms, less the slab's r²SCAN+rVV10 Fermi level. The range is the span of those atoms' line-ups. That span is between single sites of a thin, relaxed slab, and isn't the mean's error. In 173 test designs the innermost atoms alone moved the mean by at most about 0.25 eV.", "bulk_HSE06_and_r2SCAN_edges_seconds_on_16_CPUs": 7, "structure_relaxed_by_PET_MAD": {"cell_angstrom": [[5.032, 0.0, 0.0], [0.0, 10.674, 0.0], [0.0, 0.0, 26.735]], "elements": ["C", "C", "C", "C", "C", "C", "C", "C", "C", "C", "C", "C", "C", "C", "C", "C", "C", "C", "C", "C", "C", "C", "C", "C", "C", "C", "C", "C", "C", "C", "C", "C", "C", "C", "C", "C", "C", "C", "C", "C", "C", "C", "C", "C", "C", "C", "C", "C", "C", "C", "C", "C", "C", "C", "C", "C", "C", "C", "C", "C", "C", "C", "C", "C", "C", "C", "C", "C", "C", "C", "C", "C", "C", "C", "C", "C", "C", "C", "C", "C", "C", "C", "C", "C", "Os", "Os", "Os", "Os", "Os", "Os", "Os", "Os", "Os", "Os", "Os", "Os", "Os", "Os", "Os", "Os", "Os", "Os", "Os", "Os", "Os", "Os", "Os", "Os", "Os", "Os", "Os", "Os", "Os", "Os", "Os", "Os"], "positions_angstrom": [[3.774, 2.775, 5.503], [3.774, 6.333, 5.503], [3.774, 9.891, 5.503], [1.258, 2.775, 5.503], [1.258, 6.333, 5.503], [1.258, 9.891, 5.503], [2.516, 10.569, 5.5], [2.516, 3.453, 5.5], [2.516, 7.011, 5.5], [0.0, 10.569, 5.5], [0.0, 3.453, 5.5], [0.0, 7.011, 5.5], [0.0, 0.923, 6.558], [0.0, 4.481, 6.558], [0.0, 8.039, 6.558], [2.516, 0.923, 6.558], [2.516, 4.481, 6.558], [2.516, 8.039, 6.558], [3.774, 1.745, 6.558], [3.774, 5.303, 6.558], [3.774, 8.861, 6.558], [1.258, 1.745, 6.558], [1.258, 5.303, 6.558], [1.258, 8.861, 6.558], [3.774, 2.672, 7.852], [3.774, 6.23, 7.852], [3.774, 9.788, 7.852], [1.258, 2.672, 7.852], [1.258, 6.23, 7.852], [1.258, 9.788, 7.852], [2.516, 10.671, 7.852], [2.516, 3.555, 7.852], [2.516, 7.113, 7.852], [0.0, 10.671, 7.852], [0.0, 3.555, 7.852], [0.0, 7.113, 7.852], [0.0, 0.89, 9.108], [0.0, 4.448, 9.108], [0.0, 8.006, 9.108], [2.516, 0.89, 9.108], [2.516, 4.448, 9.108], [2.516, 8.006, 9.108], [1.258, 1.779, 9.108], [1.258, 5.337, 9.108], [1.258, 8.895, 9.108], [3.774, 1.779, 9.108], [3.774, 5.337, 9.108], [3.774, 8.895, 9.108], [3.773, 2.673, 10.367], [3.771, 6.222, 10.371], [3.778, 9.79, 10.372], [1.258, 2.671, 10.36], [1.26, 6.231, 10.379], [1.257, 9.783, 10.366], [2.517, 10.671, 10.366], [2.511, 3.553, 10.37], [2.519, 7.12, 10.372], [-0.001, 10.671, 10.36], [0.002, 3.559, 10.367], [-0.003, 7.114, 10.377], [0.003, 0.908, 11.601], [0.004, 4.455, 11.638], [-0.003, 8.024, 11.654], [2.516, 0.906, 11.622], [2.503, 4.45, 11.652], [2.526, 8.034, 11.633], [1.254, 1.758, 11.602], [1.26, 5.317, 11.658], [1.255, 8.886, 11.638], [3.774, 1.763, 11.625], [3.763, 5.306, 11.632], [3.784, 8.891, 11.658], [3.76, 2.716, 12.811], [3.752, 6.224, 12.836], [3.781, 9.883, 12.845], [1.216, 2.632, 12.846], [1.26, 6.309, 12.821], [1.255, 9.834, 12.828], [2.524, 10.638, 12.812], [2.502, 3.465, 12.84], [2.54, 7.116, 12.848], [0.038, 10.71, 12.852], [0.004, 3.512, 12.84], [-0.004, 7.034, 12.816], [0.557, 1.35, 14.642], [3.028, 0.073, 14.845], [0.422, 4.034, 14.868], [3.135, 2.707, 14.837], [0.541, 6.742, 14.852], [3.185, 5.392, 14.764], [0.707, 9.375, 14.828], [2.977, 7.988, 14.794], [1.428, 2.714, 16.924], [3.999, 1.369, 16.913], [1.472, 5.37, 16.941], [3.94, 4.057, 16.921], [1.464, 8.053, 16.91], [3.928, 6.719, 16.906], [1.42, 0.073, 16.891], [3.982, 9.38, 16.936], [0.595, 1.383, 19.079], [3.111, 0.048, 19.079], [0.595, 4.051, 19.079], [3.111, 2.717, 19.079], [0.595, 6.72, 19.079], [3.111, 5.385, 19.079], [0.595, 9.388, 19.079], [3.111, 8.054, 19.079], [1.434, 2.717, 21.235], [3.949, 1.383, 21.235], [1.434, 5.386, 21.235], [3.949, 4.051, 21.235], [1.434, 8.054, 21.235], [3.949, 6.72, 21.235], [1.434, 0.048, 21.235], [3.949, 9.388, 21.235]]}, "structure_relaxed_by_DFT": {"cell_angstrom": [[5.032, 0.0, 0.0], [0.0, 10.674, 0.0], [0.0, 0.0, 26.735]], "elements": ["C", "C", "C", "C", "C", "C", "C", "C", "C", "C", "C", "C", "C", "C", "C", "C", "C", "C", "C", "C", "C", "C", "C", "C", "C", "C", "C", "C", "C", "C", "C", "C", "C", "C", "C", "C", "C", "C", "C", "C", "C", "C", "C", "C", "C", "C", "C", "C", "C", "C", "C", "C", "C", "C", "C", "C", "C", "C", "C", "C", "C", "C", "C", "C", "C", "C", "C", "C", "C", "C", "C", "C", "C", "C", "C", "C", "C", "C", "C", "C", "C", "C", "C", "C", "Os", "Os", "Os", "Os", "Os", "Os", "Os", "Os", "Os", "Os", "Os", "Os", "Os", "Os", "Os", "Os", "Os", "Os", "Os", "Os", "Os", "Os", "Os", "Os", "Os", "Os", "Os", "Os", "Os", "Os", "Os", "Os"], "positions_angstrom": [[3.774, 2.775, 5.503], [3.774, 6.333, 5.503], [3.774, 9.891, 5.503], [1.258, 2.775, 5.503], [1.258, 6.333, 5.503], [1.258, 9.891, 5.503], [2.516, 10.569, 5.5], [2.516, 3.453, 5.5], [2.516, 7.011, 5.5], [0.0, 10.569, 5.5], [0.0, 3.453, 5.5], [0.0, 7.011, 5.5], [0.0, 0.923, 6.558], [0.0, 4.481, 6.558], [0.0, 8.039, 6.558], [2.516, 0.923, 6.558], [2.516, 4.481, 6.558], [2.516, 8.039, 6.558], [3.774, 1.745, 6.558], [3.774, 5.303, 6.558], [3.774, 8.861, 6.558], [1.258, 1.745, 6.558], [1.258, 5.303, 6.558], [1.258, 8.861, 6.558], [3.774, 2.672, 7.852], [3.774, 6.23, 7.852], [3.774, 9.788, 7.852], [1.258, 2.672, 7.852], [1.258, 6.23, 7.852], [1.258, 9.788, 7.852], [2.516, 10.671, 7.852], [2.516, 3.555, 7.852], [2.516, 7.113, 7.852], [0.0, 10.671, 7.852], [0.0, 3.555, 7.852], [0.0, 7.113, 7.852], [0.0, 0.89, 9.108], [0.0, 4.448, 9.108], [0.0, 8.006, 9.108], [2.516, 0.89, 9.108], [2.516, 4.448, 9.108], [2.516, 8.006, 9.108], [1.258, 1.779, 9.108], [1.258, 5.337, 9.108], [1.258, 8.895, 9.108], [3.774, 1.779, 9.108], [3.774, 5.337, 9.108], [3.774, 8.895, 9.108], [3.772, 2.671, 10.365], [3.774, 6.228, 10.365], [3.778, 9.79, 10.374], [1.262, 2.671, 10.37], [1.258, 6.232, 10.37], [1.253, 9.786, 10.367], [2.515, 10.67, 10.374], [2.515, 3.554, 10.362], [2.516, 7.12, 10.367], [0.0, 10.678, 10.367], [0.002, 3.556, 10.371], [-0.002, 7.111, 10.369], [0.001, 0.922, 11.614], [0.004, 4.455, 11.636], [-0.004, 8.005, 11.643], [2.518, 0.894, 11.643], [2.512, 4.465, 11.611], [2.517, 8.033, 11.622], [1.266, 1.766, 11.638], [1.261, 5.318, 11.635], [1.245, 8.88, 11.628], [3.768, 1.768, 11.632], [3.768, 5.316, 11.617], [3.782, 8.878, 11.648], [3.768, 2.721, 12.802], [3.735, 6.229, 12.824], [3.792, 9.836, 12.83], [1.256, 2.694, 12.85], [1.288, 6.266, 12.82], [1.233, 9.816, 12.811], [2.516, 10.607, 12.831], [2.525, 3.547, 12.81], [2.524, 7.129, 12.829], [0.011, 10.699, 12.842], [0.005, 3.531, 12.852], [-0.002, 7.019, 12.805], [0.182, 1.271, 14.721], [2.663, 0.014, 14.89], [0.107, 3.979, 14.904], [2.774, 2.616, 14.735], [0.156, 6.684, 14.832], [2.783, 5.278, 14.63], [0.349, 9.296, 14.716], [2.638, 7.936, 14.827], [1.039, 2.639, 16.925], [3.573, 1.321, 16.89], [1.067, 5.31, 16.922], [3.507, 3.987, 16.887], [1.022, 7.988, 16.884], [3.524, 6.638, 16.88], [0.998, -0.016, 16.875], [3.576, 9.308, 16.924], [0.174, 1.31, 19.008], [2.69, -0.024, 19.008], [0.174, 3.979, 19.008], [2.69, 2.645, 19.008], [0.174, 6.648, 19.008], [2.69, 5.313, 19.008], [0.174, 9.316, 19.008], [2.69, 7.982, 19.008], [1.012, 2.645, 21.163], [3.528, 1.31, 21.163], [1.012, 5.313, 21.163], [3.528, 3.979, 21.163], [1.012, 7.982, 21.163], [3.528, 6.648, 21.163], [1.012, -0.024, 21.163], [3.528, 9.316, 21.163]]}, "run_times": ["search of a film's placings with PET-MAD (116 atoms): 103 s on 16 vCPUs (AMD EPYC).", "r²SCAN+rVV10 relaxation of a slab, 5 runs (32 to 116 atoms): 38 to 570 s each on 16 vCPUs (AMD EPYC).", "r²SCAN+rVV10 levels of a slab (116 atoms): 49 s on 16 vCPUs (AMD EPYC)."]}